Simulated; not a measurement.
{"formula": "La2SbTe", "space_group": "Pmmn", "property": "plasma frequency and Fermi velocity", "method": {"name": "r²SCAN+rVV10", "program": "The DFT code and BoltzTraP2 26.3.1", "known_error": "In our tests on 28 metals, its plasma frequencies missed the measured ones by 13% in the median and were mostly too high, most of all in the magnets Fe and FeSn, at 1.7 and 2.6 times the measured."}, "notes": ["BoltzTraP2 interpolated the bands from 13091 irreducible k-points. The sums over the Fermi surface are at 300 K, without spin–orbit coupling. The plasma frequency is Drude's, unscreened. All electrons are taken to have one mean free path λ, which isn't calculated. Correlations that make electrons heavier are left out."], "values": {"plasma_frequency_eV": 3.76, "rms_fermi_velocity_1e5_m_per_s": 6.45, "resistivity_times_mean_free_path_1e-16_ohm_m2": 23.0, "lowest_plasma_frequency_eV": 3.56, "highest_plasma_frequency_eV": 3.99, "resistivity_times_mean_free_path_along_best_axis_1e-16_ohm_m2": 20.9, "resistivity_times_mean_free_path_along_worst_axis_1e-16_ohm_m2": 24.9}, "structure": {"origin_choice": 2, "cell": {"a": 4.595, "b": 6.493, "c": 9.192}, "sites": [["La", "2a", 0.25, 0.25, 0.1184], ["La", "2a", 0.25, 0.25, 0.6318], ["Sb", "2b", 0.25, 0.75, 0.1269], ["Te", "2b", 0.25, 0.75, 0.624]], "relaxed_in": "r²SCAN+rVV10", "starting_structure": "a calculated one from the Alexandria database"}, "ground_state": {"method": "r²SCAN+rVV10", "program": "dft", "energy_above_hull_meV_per_atom": 0, "magnetic_order": "none"}, "notes_on_the_results": {"notes": ["The plasma frequency is 3.99 eV along b, 3.71 along a and 3.56 along c, with a root mean square of 3.76. On their own k-mesh, these sums have 0.44 states per eV and atom at the Fermi level.", "The resistivity times λ is 20.9 × 10⁻¹⁶ Ω m² along b, 23.5 along a and 24.9 along c, with a harmonic mean of 23.0."]}, "run_times": {"this_property": ["r²SCAN+rVV10 single point with band energies, 21 runs (8 atoms, 180 k-points): from 12 s (bands at 320 k-points) to 87 s (bands at 2,088 k-points) on 16 vCPUs, summing to 15 min.", "BoltzTraP2, band interpolation and Boltzmann transport, 5 runs (8 atoms, 4 bands): from 3 s (60 irreducible k-points) to 28 s (2,300 irreducible k-points) on 4 vCPUs (Intel Xeon), summing to 45 s.", "BoltzTraP2, band interpolation and Boltzmann transport, 2 runs (8 atoms, 4 bands): 2.5 min (6,265 irreducible k-points) and 11 min (13,091 irreducible k-points) on 32 vCPUs.", "Together these used 11 vCPU-hours."]}}